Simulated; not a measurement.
{"formula": "Sr2Ag2SeSF2", "space_group": "P4mm", "property": "dielectric response", "method": {"name": "r²SCAN perturbation theory, at 0 K", "program": "dft", "known_error": "In our tests against measurements, in r²SCAN, electronic permittivities under 5, in transition metals' compounds, were typically 10% off (4 crystals), and static ones under 20 were 4% off (85, mostly measured at room temperature)."}, "notes": ["The indices and the reflectance, at normal incidence, hold well below the gap and above the vibrations, and the polarisability is by Clausius and Mossotti's relation. A single permittivity is a mean over directions, and the single index and the reflectance follow from the mean electronic permittivity. The principal indices are listed lowest first, and the birefringence is their spread.", "Tensors have x along a and y in the plane of a and b, and a Born tensor is that of the atom at its site's listed position, with a row for each direction of the field. An element's sites are numbered in the structure's order.", "The listed frequencies are harmonic, at Γ and transverse, with each degenerate set given once. Stability away from Γ wasn't calculated.", "The static permittivity is for a cell that keeps its shape, so it leaves out any part from a piezoelectric strain.", "The remaining notes are on the crystal's structure and ground state.", "r²SCAN puts Cu's and Ag's filled d levels too high, so such a compound's gap is typically 0.6 to 1.1 eV too narrow, and can close."], "caution": "Some of these results are doubtful; see the notes after them.", "values": {"static_permittivity": 17.2, "electronic_permittivity": 4.89, "ionic_permittivity": 12.3, "refractive_index": 2.21, "principal_refractive_indices": [2.043, 2.291, 2.291], "birefringence": 0.248, "reflectance_below_the_gap": 0.142, "electronic_polarisability_Å3_per_formula_unit": 21.0, "static_permittivity_tensor": [[19.9, 0, 0], [0, 19.9, 0], [0, 0, 11.8]], "electronic_permittivity_tensor": [[5.25, 0, 0], [0, 5.25, 0], [0, 0, 4.17]], "born_charges_e": [{"site": "Ag", "mean": 0.98, "tensor": [[1.15, 0, 0], [0, 1.2, 0], [0, 0, 0.61]]}, {"site": "Sr1", "mean": 2.85, "tensor": [[2.65, 0, 0], [0, 2.65, 0], [0, 0, 3.24]]}, {"site": "Sr2", "mean": 2.8, "tensor": [[2.64, 0, 0], [0, 2.64, 0], [0, 0, 3.12]]}, {"site": "Se", "mean": -2.08, "tensor": [[-2.39, 0, 0], [0, -2.39, 0], [0, 0, -1.45]]}, {"site": "S", "mean": -2.22, "tensor": [[-2.52, 0, 0], [0, -2.52, 0], [0, 0, -1.61]]}, {"site": "F", "mean": -1.66, "tensor": [[-1.36, 0, 0], [0, -1.37, 0], [0, 0, -2.26]]}], "infrared_active_frequencies_cm-1": [38, 88, 92, 109, 116, 142, 161, 164, 221, 228, 294, 306], "permittivity_that_each_adds": [3.55, 0.54, 0.42, 2.09, 1.63, 0.95, 0.78, 0.3, 0.45, 1.16, 0.0, 0.43], "other_optical_frequencies_cm-1": [62, 232], "highest_polar_longitudinal_frequency_cm-1": 372}, "structure": {"cell": {"a": 4.113, "c": 9.226}, "sites": [["Ag", "2c", 0.5, 0, 0], ["Sr", "1a", 0, 0, 0.3355], ["Sr", "1b", 0.5, 0.5, 0.6381], ["Se", "1a", 0, 0, 0.7975], ["S", "1b", 0.5, 0.5, 0.1881], ["F", "2c", 0.5, 0, 0.4876]], "relaxed_in": "r²SCAN", "starting_structure": "a calculated one from the Open Quantum Materials Database"}, "ground_state": {"method": "r²SCAN", "program": "dft", "energy_above_hull_meV_per_atom": 1, "magnetic_order": "none"}, "notes_on_the_results": {"notes": ["The k-mesh may be coarse for the vibrations. It wasn't refined further, since a small error in their forces would change the static permittivity by under 4%.", "Of the 12.3 that the ions add to the mean permittivity, 3.55 comes from the vibration at 38 cm⁻¹ (kinetic energy 59% Ag and 26% Sr), 2.09 from that at 109 cm⁻¹ (52% Ag, 19% Sr, 15% Se and 13% S) and 1.63 from that at 116 cm⁻¹ (68% Sr, 16% Se and 11% S). The polar vibrations' mean frequency, weighted by what each adds and taken over inverse squares, is 65 cm⁻¹.", "The lowest optical vibration's kinetic energy is 59% Ag and 26% Sr, and the highest one's 73% F and 17% S."]}, "run_times": {"this_property": ["r²SCAN DFPT Γ-point phonons, permittivity and Born charges with their ground state (8 atoms, 100 k-points, further k-points of its own for the field's response): 41 s on 16 vCPUs (AMD EPYC)."]}}